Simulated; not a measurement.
{"formula": "Ti4GaC2As", "space_group": "P-6m2", "property": "relaxed structure and formation energy", "method": {"name": "r²SCAN", "program": "dft", "known_error": "On alloys and other crystals with few anions or none in our tests, it missed measured formation enthalpies by 0.05 eV per atom and volumes by 1.5% on average. Its competing phases and elements may have used any of our builds. Put on one zero, their energies agreed within 0.13 meV per atom in nine of ten, but about one magnetic run in fifty ended in another state."}, "notes": ["A learned potential took the relaxation's first steps, and DFT finished it. No distortion of lower symmetry was looked for, except any that an order of spins or orbitals brings, so the crystal may be unstable against one.", "The hull is built from a list of measured and predicted phases of these elements, in the same method. Most of those were relaxed by a learned potential and then loosely by DFT, which in a few left the potential's cell as it was.", "In our tests the cohesive energies of 22 transition metals missed by 0.4 eV per atom on average, and a compound carries its elements' errors in proportion.", "The states at the Fermi level are averaged over about 0.1 eV.", "A label such as Ti1 counts that element's sites, in the structure's order.", "Our list of phases has no other structure of this formula, so none was compared."], "structure": {"cell": {"a": 3.132, "c": 12.685}, "sites": [["Ti", "2g", 0, 0, 0.3505], ["Ti", "2h", "1/3", "2/3", 0.1713], ["Ga", "1a", 0, 0, 0], ["C", "2i", "2/3", "1/3", 0.2596], ["As", "1d", "1/3", "2/3", 0.5]], "relaxed_in": "r²SCAN", "before_relaxation": {"source": "a calculated one from the Open Quantum Materials Database", "space_group": "P-6m2", "cell": {"a": 3.13, "c": 12.795}, "sites": [["Ti", "2g", 0, 0, 0.3486], ["Ti", "2h", "1/3", "2/3", 0.1703], ["Ga", "1a", 0, 0, 0], ["C", "2i", "2/3", "1/3", 0.2581], ["As", "1d", "1/3", "2/3", 0.5]]}}, "values": {"formation_energy_eV_per_atom": -0.916, "energy_above_hull_meV_per_atom": 43, "cohesive_energy_eV_per_atom": 5.88, "band_gap_eV": 0.0, "states_at_fermi_level_per_eV_per_atom": 0.53, "unenhanced_sommerfeld_coefficient_mJ_per_K2_per_mol_of_atoms": 1.24, "density_g_per_cm3": 5.55, "volume_Å3_per_atom": 13.47, "magnetic_order": "none", "dimensions_of_bonding": 3, "is_polar": false, "nearest_neighbours_Å": {"Ti–C": 2.13, "Ti–As": 2.62, "Ti–Ga": 2.83}, "neighbours": {"Ti1": "3 C at 2.14 Å, 3 As at 2.62 Å and 9 Ti (3 at 2.90 and 6 at 3.13 Å) [TiC₃As₃ octahedron, angles 73 to 96°]", "Ti2": "3 C at 2.13 Å, 3 Ga at 2.83 Å and 9 Ti (3 at 2.90 and 6 at 3.13 Å)", "Ga": "6 Ti at 2.83 Å and 6 Ga at 3.13 Å [anticuboctahedron]", "C": "6 Ti (3 at 2.13 and 3 at 2.14 Å)", "As": "6 Ti at 2.62 Å"}, "lowest_mixture_of_other_formulas": [{"formula": "Ti3GaC2", "space_group": "P6_3/mmc", "share_of_atoms": 0.75, "formation_energy_eV_per_atom": -0.925, "structure_is_by_analogy": true}, {"formula": "TiAs", "space_group": "P6_3/mmc", "share_of_atoms": 0.25, "formation_energy_eV_per_atom": -1.06, "structure_is_from": "the Materials Project"}], "energy_above_that_mixture_meV_per_atom": 43}, "notes_on_the_results": {"notes": ["Through its 3 C and 3 As, Ti1 shares a face with 1 Ti, edges with 9 Ti, and corners with 9 Ti (Ti–C/As–Ti 140 to 179°). Through its 3 C, Ti2 shares edges with 3 Ti, and corners with 9 Ti (Ti–C–Ti 95 to 179°). That count leaves out Ga.", "The formation energy is relative to ω-Ti (lower in r²SCAN than its usual form), α-Ga, graphite and black As (not its usual form).", "No lower state came from starting with parallel or opposed spins."]}, "run_times": {"relaxation_and_ground_state": ["The learned potential PET-MAD, first guess at the structure, which DFT may not use (8 atoms): 13 s on 4 vCPUs (AMD EPYC).", "r²SCAN single point, 10 runs (8 atoms): from 13 s (432 k-points, light settings) to 34 s (1,024 k-points) on 4 vCPUs (Intel Xeon), summing to 3.5 min.", "r²SCAN single point, 2 runs (16 atoms, 216 k-points, spin-polarised, light settings): 8 to 12 s each on 16 vCPUs (AMD EPYC).", "r²SCAN relaxation (8 atoms, 432 k-points, 6 steps): 35 s on 4 vCPUs (Intel Xeon).", "r²SCAN single point with band energies (8 atoms, 507 k-points, bands at 204 k-points): 29 s on 4 vCPUs (Intel Xeon).", "Together these used 25 vCPU-minutes."]}}